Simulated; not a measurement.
{"formula": "BiCdS2Br", "space_group": "C2/m", "property": "self-trapping of a carrier as a small polaron", "of": {"carrier": "hole"}, "method": {"name": "r²SCAN supercell at one k-point, searched from several distortions in PBEsol, with the carrier's self-interaction avoided by taking its energy from an orbital of the distorted, neutral cell and its forces from a run with a twentieth of it, and corrected for the cell's size", "program": "VASP 6.6.1, with our DFT code for the permittivities, and pydefect 0.10.1 for the correction", "known_error": "In 34 cases in oxides and halides, of which only three were free holes, it agreed with measurement on whether a carrier traps itself."}, "notes": ["A starting distortion around a single atom was calculated for S, Br and Bi, and for no other element.", "The values leave out spin–orbit coupling.", "The remaining notes are on the crystal's structure and ground state.", "Without spin–orbit coupling, the gap in r²SCAN of a compound of Pb, Bi or Po can be far wider than the real one, as it is in PbTe and Bi₂Te₃.", "With spin–orbit coupling a gap in r²SCAN is usually too narrow, so it needn't be nearer the real one than the gap without."], "structure": {"cell": {"a": 13.073, "b": 4.03, "c": 9.656, "beta": 91.58}, "sites": [["Bi", "4i", 0.283, 0, 0.1941], ["Cd", "2a", 0, 0, 0], ["Cd", "2c", 0, 0, 0.5], ["S", "4i", 0.0812, 0, 0.7564], ["S", "4i", 0.3563, 0, 0.9464], ["Br", "4i", 0.3625, 0, 0.57]], "relaxed_in": "r²SCAN", "starting_structure": "a measured one from the Crystallography Open Database"}, "values": {"trapping_energy_eV": 0.0}, "ground_state": {"method": "r²SCAN", "program": "our DFT code", "energy_above_hull_meV_per_atom": 0, "magnetic_order": "none"}, "notes_on_the_results": {"notes": ["The supercell has 50 atoms, and its images lie 9.7 Å apart. In that cell, at one mean-value k-point, away from Γ, VASP relaxed six starting distortions with PBEsol, and then with r²SCAN the two lowest that stayed localised and the likeliest that didn't. In r²SCAN, at that k-point, the undistorted cell's highest filled orbital is 77% on S, 9% on Cd, 9% on Bi and 5% on Br, counting only what lies within spheres about the atoms. The hole's level is the energy of the highest filled orbital of the distorted, neutral cell.", "A localised hole is only metastable, and costs 0.04 eV more than a free one at the valence-band top. So the trapping energy is given as 0, though that cost is within this method's error. Its level lies 0.24 eV above that edge, and the distortion costs 0.28 eV.", "18% of its orbital is on one S, with 36% in all on three more S and 8% on one Cd, up to 5.2 Å away. The first S's 2 bonds to Cd, of 2.61 to 2.66 Å, change by between −0.02 and +0.06 Å, and its 2 bonds to Bi, of 2.73 Å, lengthen by between 0.01 and 0.04 Å.", "These energies already include pydefect's correction for the cell's small size, mostly for the ions' polarisation beyond it. It lowers the hole's energy by 0.16 eV and deepens its level by 0.32 eV, but those parts depend on the supercell, and only the totals belong to the crystal. The correction uses a high-frequency permittivity of 6.3 to 8.6 by axis, and a static permittivity of 15 to 53 by axis."]}, "run_times": {"this_property": ["Our DFT code, r²SCAN single point, 2 runs (10 atoms): 8 s (40 k-points) and 15 s (162 k-points) on 4 vCPUs (AMD EPYC).", "Our DFT code, r²SCAN DFPT Γ-point phonons, permittivity and Born charges with their ground state (10 atoms, 60 k-points, further k-points of its own for the field's response): 53 s on 16 vCPUs (AMD EPYC).", "pydefect, finite-size charge corrections, 7 runs: 3 to 5 s each on 4 vCPUs (AMD EPYC), summing to 29 s."]}}